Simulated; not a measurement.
{"formula": "TiFe2Ni", "space_group": "P4/mmm", "property": "magnetic ground state among collinear orders", "method": {"name": "r²SCAN", "program": "dft", "known_error": "On metals of V to Ni other than oxides and halides in our tests, it told rightly whether a magnet has a net moment or is an antiferromagnet in 82 of 96, made strong magnets' net moments 14% too large on average, and gave moments to 13 of 22 that have no magnetic order. Its competing phases and elements may have used any of our builds. Put on one zero, their energies agreed within 0.13 meV per atom in nine of ten, but about one magnetic run in fifty ended in another state."}, "notes": ["The moments are spins alone, and a site's is that within a sphere whose radius is about 0.4 of its atom's shortest bond.", "Moments that are too large can reverse the polarisation's sign, as they do in iron.", "r²SCAN puts the magnetic metals Cr, Fe and Co too low in energy beside many of their compounds, so one that has been made can seem unstable, most of all where that element is among its competing phases.", "In our tests r²SCAN made most magnetic metals' net moments too large, a few by over half. A weak moment can be several times too large, and even a large one may not be real."], "caution": "Some of these results are doubtful; see the notes after them.", "structure": {"cell": {"a": 3.577, "c": 3.811}, "sites": [["Ti", "1a", 0, 0, 0], ["Fe", "2e", 0, 0.5, 0.5], ["Ni", "1c", 0.5, 0.5, 0]], "relaxed_in": "r²SCAN", "starting_structure": "a calculated one from the Alexandria database"}, "values": {"magnetic_order": "ferrimagnetic", "kind_of_order_is_decided_in_this_method": true, "net_moment_μB_per_formula_unit": 3.81, "magnetisation_T": 0.91, "site_moments_μB": {"Ti": -0.75, "Fe": 2.45, "Ni": 0.18}, "spin_polarisation_at_fermi_level_percent": -91, "list_of_orders": [{"order": "parallel spins on Fe with Ti opposed", "energy_meV_per_magnetic_atom": 0}, {"order": "spins opposed in none of the Fe–Fe pairs at 2.54 Å, none at 3.59 Å and half at 3.79 Å", "energy_meV_per_magnetic_atom": 68}, {"order": "spins opposed in none of the Fe–Fe pairs at 2.54 Å, none at 3.59 Å and all at 3.79 Å", "energy_meV_per_magnetic_atom": 135}, {"order": "spins opposed in half of the Fe–Fe pairs at 2.54 Å, half at 3.59 Å and none at 3.79 Å", "energy_meV_per_magnetic_atom": 211}, {"order": "spins opposed in all of the Fe–Fe pairs at 2.54 Å, none at 3.59 Å and none at 3.79 Å", "energy_meV_per_magnetic_atom": 290}]}, "ground_state": {"method": "r²SCAN", "program": "dft", "energy_above_hull_meV_per_atom": 116}, "notes_on_the_results": {"notes": ["By their coarse meshes of k-points, the list's energies can be several meV off.", "The polarisation is averaged over about 0.1 eV, and is negative since it favours the minority spin.", "This is the lowest state found from 12 collinear starts. The list's distances and energies, per Fe, are from rougher runs with fewer k-points, on the structure relaxed from parallel spins. With the two compared states relaxed and with the full k-points, the best other state of short period whose large spins aren't parallel (spins opposed in none of the pairs at 2.54 Å, none at 3.59 Å and all at 3.79 Å) lies 102 meV per Fe higher. An order that turns over less often, as with two layers up and two down, or unevenly, as with one spin in four, lies closer to parallel spins, at +60 meV per Fe with the full k-points, but isn't counted as the best other state. The list leaves out further states, from +233 up."]}}